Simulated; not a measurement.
{"formula": "VO(SO4)", "space_group": "P4/n", "property": "effective masses", "method": {"name": "r²SCAN+U+rVV10 without spin–orbit coupling or phonons, as the bare bands' conductivity masses, averaged over each edge's carriers at 300 K", "program": "The DFT code and BoltzTraP2 26.3.1"}, "notes": ["A carrier's mass is the harmonic mean over directions.", "The distance to the next band is the least at one k-point, among the states within 0.1 eV of the edge.", "A density-of-states mass is that of one band with both spins which would hold as many carriers.", "The moments are held in their order, which a real crystal may have lost at 300 K. Another order, even of nearly the same energy, can halve or double a heavy mass.", "These masses can depend strongly on the U, and with the same U two codes differed by a quarter in one of our tests. Real carriers in such a crystal may hop as small polarons, which are left out.", "The remaining notes are on the crystal's structure and ground state.", "A real form can lie above another if it is made at high pressure or temperature. DFT can also misrank two forms, as r²SCAN puts rutile above anatase, and hcp Co above bcc.", "r²SCAN+U+rVV10 can choose the wrong magnetic order, or give one to a crystal that really has none.", "A U can give moments to a compound with one d electron that really has none, as it does the metal SrVO₃, and VO₂, whose ions really pair."], "caution": "Some of these results are doubtful; see the notes after them.", "values": {"electron_mass_mₑ": 2.0, "electron_masses_by_direction_mₑ": {"in the ab plane": 3.5, "along c": 1.1}, "electron_density_of_states_mass_mₑ": 2.3, "effective_density_of_conduction_states_at_300_K_per_cm3": 9e+19, "conduction_bottom_at": "M", "distance_to_the_next_conduction_band_of_its_spin_eV": 0.0, "distance_to_the_conduction_bottom_of_the_other_spin_eV": 0.77, "hole_mass_mₑ": 8.0, "hole_masses_by_direction_mₑ": {"in the ab plane": 6.4, "along c": 16}, "hole_density_of_states_mass_mₑ": 5.5, "effective_density_of_valence_states_at_300_K_per_cm3": 3.2e+20, "valence_top_at": "Γ", "distance_to_the_next_valence_band_of_its_spin_eV": 0.0, "distance_to_the_valence_top_of_the_other_spin_eV": 1.34}, "structure": {"origin_choice": 2, "cell": {"a": 6.233, "c": 3.955}, "sites": [["V", "2c", 0.25, 0.25, 0.1258], ["S", "2a", 0.25, 0.75, 0], ["O", "2c", 0.25, 0.25, 0.7216], ["O", "8g", 0.0626, 0.7042, 0.7832]], "relaxed_in": "r²SCAN+U+rVV10 (U = 1 eV on V)", "starting_structure": "a measured one from the Crystallography Open Database"}, "ground_state": {"method": "r²SCAN+U+rVV10", "program": "dft", "energy_above_hull_meV_per_atom": 11, "magnetic_order": "ferromagnetic", "kind_of_order_is_decided_in_this_method": false}, "notes_on_the_results": {"notes": ["Two bands of one spin meet at the conduction bottom.", "The gap of these bands, 1.77 eV, is well under HSE06's, 3.38, but HSE06 can overstate the gaps of such compounds, so either may be the nearer.", "The remaining notes are on the crystal's structure and ground state.", "The crystal lies 11 meV per atom above another structure of this formula, a measured one (COD 1557985) in space group Pnma.", "The magnetic order is undecided, since the lowest states are too close to rank with confidence.", "The gap depends on the order: in r²SCAN+U+rVV10 and on the same k-points, another state, with opposed spins and no net moment, has a gap that is 0.32 eV wider."], "on_the_method": {"known_error": "We have no test on magnets or on bands as narrow as its holes', whose masses depend strongly on the functional and the U, and whose real carriers often hop as small polarons."}}, "run_times": {"this_property": ["r²SCAN+U+rVV10 single point with band energies, 5 runs (14 atoms, 384 k-points, spin-polarised): from 21 s (bands at 56 k-points) to 61 s (bands at 263 k-points) on 16 vCPUs, summing to 3.9 min.", "BoltzTraP2, band interpolation and Boltzmann transport (14 atoms, 6 bands, 549 irreducible k-points): 10 s on 4 vCPUs (AMD EPYC).", "Together these used 63 vCPU-minutes."]}}